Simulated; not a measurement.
{"formula": "Sr2MgRhO5", "space_group": "Cmc2_1", "property": "relaxed structure and formation energy", "method": {"name": "r²SCAN", "program": "dft", "known_error": "On oxides and halides in our tests, it missed measured formation enthalpies by 0.07 eV per atom and volumes by 1% on average. Its competing phases and elements may have used any of our builds. Put on one zero, their energies agreed within 0.13 meV per atom in nine of ten, but about one magnetic run in fifty ended in another state."}, "notes": ["A learned potential took the relaxation's first steps, and DFT finished it. No distortion of lower symmetry was looked for, except any that an order of spins or orbitals brings, so the crystal may be unstable against one.", "The hull is built from a list of measured and predicted phases of these elements, in the same method. Most of those were relaxed by a learned potential and then loosely by DFT, which in a few left the potential's cell as it was.", "In our tests the cohesive energies of 22 transition metals missed by 0.4 eV per atom on average, and a compound carries its elements' errors in proportion.", "A label such as Sr1 counts that element's sites, in the structure's order.", "The formation energy is relative to fcc Sr (ferromagnetic in r²SCAN, unlike the real metal; the moments lower that metal by about 8 meV per Sr atom), hcp Mg, fcc Rh and O₂ molecules.", "Our list of phases has no other structure of this formula, so none was compared.", "The calculation leaves out spin–orbit coupling, which is strong on Rh, and can change or remove the moments, and with them the order and any gap.", "r²SCAN can choose the wrong magnetic order, or give one to a crystal that really has none."], "caution": "Some of these results are doubtful; see the notes after them.", "values": {"formation_energy_eV_per_atom": -2.28, "energy_above_hull_meV_per_atom": 105, "cohesive_energy_eV_per_atom": 5.05, "band_gap_eV": 0.23, "gap_is_direct": false, "least_direct_gap_eV": 0.26, "density_g_per_cm3": 5.53, "volume_Å3_per_atom": 12.77, "magnetic_order": "ferromagnetic", "kind_of_order_is_decided_in_this_method": false, "net_moment_μB_per_formula_unit": 1.0, "dimensions_of_bonding": 3, "is_polar": true, "nearest_neighbours_Å": {"Mg–O": 1.93, "Rh–O": 2.01, "Sr–O": 2.42}, "neighbours": {"Sr1": "7 O (3 at 2.42, 2 at 2.65 and 2 at 2.70 Å) [1 more O at 3.16 Å]", "Sr2": "8 O at 2.45 to 2.72 Å", "Mg": "4 O (2 at 1.93, 1 at 1.97 and 1 at 2.11 Å) [MgO₄, with angles of 91, 107, 115 and 118°]", "Rh": "6 O (1 at 2.01, 4 at 2.06 and 1 at 2.07 Å) [RhO₆ octahedron, angles 73 to 107°]", "O1": "2 Mg at 1.93 Å, 1 Rh at 2.01 Å and 1 Sr at 2.66 Å", "O2 and O3": "2 Rh at 2.06 Å (106 to 107° apart) and 3 Sr at 2.42 to 2.70 Å", "O4": "1 Rh at 2.07 Å, 1 Mg at 2.11 Å and 4 Sr (2 at 2.65 and 2 at 2.72 Å)", "O5": "1 Mg at 1.97 Å and 4 Sr (2 at 2.42 and 2 at 2.45 Å)"}, "shortest_distances_of_other_pairs_Å": {"Sr–Rh": 3.07, "Sr–Mg": 3.22, "Sr–Sr": 3.3, "Mg–Mg": 3.3, "Rh–Rh": 3.3, "Mg–Rh": 3.33}, "lowest_mixture_of_other_formulas": [{"formula": "Sr2RhO4", "space_group": "I4_1/acd", "share_of_atoms": 0.778, "formation_energy_eV_per_atom": -2.217, "structure_is_from": "the Materials Project"}, {"formula": "MgO", "space_group": "Fm-3m", "share_of_atoms": 0.222, "formation_energy_eV_per_atom": -2.973, "structure_is_from": "the Materials Project"}], "energy_above_that_mixture_meV_per_atom": 105}, "structure": {"cell": {"a": 3.297, "b": 14.074, "c": 9.905}, "sites": [["Sr", "4a", 0, 0.1187, 0], ["Sr", "4a", 0, 0.126, 0.4269], ["Mg", "4a", 0, 0.4834, 0.2345], ["Rh", "4a", 0, 0.221, 0.706], ["O", "4a", 0, 0.0786, 0.6865], ["O", "4a", 0, 0.281, 0.0818], ["O", "4a", 0, 0.2886, 0.3297], ["O", "4a", 0, 0.368, 0.7085], ["O", "4a", 0, 0.4977, 0.4321]], "relaxed_in": "r²SCAN", "before_relaxation": {"source": "a calculated one from the Alexandria database", "space_group": "Cmc2_1", "cell": {"a": 3.349, "b": 14.164, "c": 10.047}, "sites": [["Sr", "4a", 0, 0.1177, 0], ["Sr", "4a", 0, 0.126, 0.4217], ["Mg", "4a", 0, 0.4815, 0.232], ["Rh", "4a", 0, 0.2206, 0.7016], ["O", "4a", 0, 0.077, 0.6793], ["O", "4a", 0, 0.2809, 0.0773], ["O", "4a", 0, 0.2895, 0.3249], ["O", "4a", 0, 0.3693, 0.705], ["O", "4a", 0, 0.4974, 0.4281]]}}, "notes_on_the_results": {"notes": ["Through its 7 O, Sr1 shares faces with 2 Sr, edges with 4 Sr and 3 Rh, and corners with 4 Sr, 4 Mg and 2 Rh. Through its 8 O, Sr2 shares faces with 2 Sr and 1 Rh, edges with 4 Sr, 2 Mg and 2 Rh, and corners with 4 Sr, 2 Mg and 2 Rh. Through its 4 O, Mg shares edges with 2 Sr, and corners with 6 Sr, 2 Mg (Mg–O–Mg 118°) and 3 Rh. Through its 6 O, Rh shares a face with 1 Sr, edges with 5 Sr and 2 Rh, and corners with 4 Sr and 3 Mg.", "The magnetic order is undecided, since the lowest states are too close to rank with confidence.", "The gap depends on the order: in r²SCAN and on the same k-points, another state, with opposed spins and no net moment, has a gap that is 0.10 eV wider.", "A distortion to a lower symmetry strains the crystal by up to 0.4% and shifts atoms by up to 0.03 Å, which is averaged out in the structure that is given. Before that averaging, Rh has 6 O at 2.01 to 2.09 Å.", "The band gap is indirect, from a point near k = (0.27, 1, 0.31) to a point near k = (0.23, 0.96, 0.31). At their nearest, the two edges' k-points lie 0.25 Å⁻¹ apart. Both edges of the gap belong to the minority spin. The least direct gap within one spin lies at a point near k = (0.25, 0.95, 0.5). Here k is in the reciprocal axes of the conventional cell.", "Without a U, the gap in r²SCAN of a compound with moments on an open d shell can be several times too narrow."]}, "run_times": {"relaxation_and_ground_state": ["The learned potential PET-MAD, first guess at the structure, which DFT may not use (18 atoms): 15 s on 4 vCPUs (Intel Xeon).", "r²SCAN single point, 2 runs (18 atoms): 18 s (120 k-points, light settings) and 29 s (81 k-points, spin-polarised) on 4 vCPUs (AMD EPYC).", "r²SCAN single point, 21 runs (spin-polarised): from 11 s (18 atoms, 120 k-points, light settings) to 3.0 min (72 atoms, 80 k-points) on 16 vCPUs (AMD EPYC), summing to 21 min.", "r²SCAN relaxation, 6 runs (spin-polarised): from 34 s (18 atoms, 180 k-points, 6 steps) to 4.7 min (72 atoms, 80 k-points, 2 steps) on 16 vCPUs (AMD EPYC), summing to 16 min.", "r²SCAN single point with band energies, 4 runs (18 atoms, 176 k-points, spin-polarised): from 40 s (bands at 20 k-points) to 79 s (bands at 259 k-points) on 16 vCPUs (AMD EPYC), summing to 4.2 min.", "Together these used 11 vCPU-hours."]}}